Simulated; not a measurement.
{"step": "Al(C2H5)3* → Al(C2H5)2* + C2H5*", "covered_by": "PF3*, 3 in the cell, or 3.0 a nm²", "face": "RhAl(110)", "about": "Part of a network of reactions for the thermal atomic layer deposition of RhAl on itself. The slab was cut from the crystal at rev-vdW-DF2's lattice (a = 2.990 Å), and is 6.4 Å thick, with its lowest 50% of atoms held and Al and Rh outermost. In rev-vdW-DF2 it had the lowest surface energy of 8 endings of 5 low-index faces that aren't polar, each in its smallest cell, at chemical potentials midway between those of the film's equilibria with its two neighbouring solids. In rev-vdW-DF2's tests of this slab with Cl, CO and an adatom, a finer k-mesh than the energies' moved an energy of adsorption by up to 0.04 eV (2.3%), a wider cell (where the site was the same) by 0.009 eV (0.5%), and more held layers by 0.06 eV (3.7%), where the percentages are of those energies' mean size.", "method": "Plane-wave PAW DFT in our DFT code. rev-vdW-DF2 made the structures and vibrations, from starts that learned potentials proposed, and r²SCAN+rVV10, optB88-vdW and RPBE are single points on those structures. optB88-vdW is close kin to rev-vdW-DF2, so their agreement shows little. RPBE has no dispersion, so it binds large fragments too weakly, to the slab and to each other. A star marks what is adsorbed. Energies are electronic, with no zero-point energy unless they say so. PET-MAD ran with D3 dispersion. The slab is Al32Rh32, with its lowest 32 atoms held, in a cell of 1.01 nm² by 25 Å, with a dipole correction. Its k-mesh is 2×2 shifted for structures and 3×3 for energies, which are extrapolated from a Gaussian smearing of 0.2 eV. Each energy had a search for lower electronic states. rev-vdW-DF2's also tested for a magnet, and the other methods have spin only where it found one. In a bond or a structure the slab's atoms are marked (s) and the layer's (l), and z is from the slab's highest atom under the layer alone. Atoms count as bonded within 1.22 times the sum of their covalent radii plus 0.1 Å, and hollows of different stacking aren't told apart. Wavenumbers are with the slab held still, so by the reduced mass the stretch of a bond to one of its atoms is too low, by up to about half where that atom is much the lighter. The layer is held still too, so the stretch of a heavy atom's bond to one of its light atoms can be several times too low. The layer's copies are spectators, and whatever the equation names is added to them. Every structure has that same count, which stay whole on the slab but are arranged anew, and its energy is taken against the layer alone, as its own search arranged it, which needn't be the lowest way. What is added can squeeze the spectators into the rest of a small cell, which can cost more than on a wide face at this coverage. Only a metal atom that is added, bare or in a complex, may bond to spectators, and not if one of its ligands is their like. Any other bond to one counts as another species, and so as another step. Whether such a layer would form, or last at a process's temperature, isn't tested here. Each reactant and product is at its lowest found, in a cell of its own with the whole layer. But Al(C2H5)3* was sought by landing the free molecule, so a lower form may lie behind a barrier. A path may pass through such a form, and the values still count from the given one.", "the_layer_alone_in_rev-vdW-DF2": {"copies_by_their_bonds": {"P to 1 Rh": 3}}, "search": "The learned potential PET-MAD began 18 scans and 40 guesses with the bonds half made, tried tops in 64 further arrangements of the spectators, and refined the lowest. DFT tried 2 of its lowest paths, and a lower one may exist. Moves between sites, of the spectators too, are taken to be faster than the step.", "known_errors": ["Against 15 barriers of small molecules on Ru, Rh, Ir and NiAl, derived from measurements (three are those of functionals that match molecular beams, one of them RPBE), the mean absolute error was 0.41 eV (46% of the mean size) in rev-vdW-DF2, 0.50 (55%) in r²SCAN+rVV10, 0.35 (39%) in optB88-vdW and 0.16 (18%) in RPBE. On average rev-vdW-DF2 put the 7 from the gas 0.56 eV (77%) too low, the 5 splittings on the surface 0.29 eV (31%) too low and the 3 recombinations 0.28 eV (22%) too high. In rev-vdW-DF2, 29 differences between them of over 0.2 eV (0.87 on average) were 58% off, and 86% had the right sign. So rev-vdW-DF2 missed our pass mark (0.2 eV and 25%, with differences under 50% off and 85% right in sign). RPBE met it. Trends between faces are barely tested. No measured case had a halogen, a precursor or a large ligand, or was on Mo or a silicide.", "In all 26 whole reactions that were checked against tabulated enthalpies (of metal halides, carbonyls and RuO₄), all four methods put the way from the gaseous precursor to the film too far uphill, by a mean 1.6 to 1.9 eV a molecule (47% to 57% of the mean size). Their spread doesn't show this error, and how it's shared among the steps is unknown.", "That check is of clean faces. Among spectators only two values were checked, water's binding among O on Ru and CO's barrier to burning among O on Rh (with 0.44 of a layer, against the measured 0.5), and the mean absolute error was 0.18 eV (20% of the mean size) in rev-vdW-DF2, 0.33 (37%) in r²SCAN+rVV10, 0.18 (21%) in optB88-vdW and 0.27 (30%) in RPBE. These are too few for a pass.", "A lower arrangement may exist. A fragment that is no step's reactant has seldom had such a start.", "Of 161 random states and tops on covered faces, a search twice as long from another seed found one lower by over 0.1 eV for 29 (18%), by 1.12 eV at most, and only a higher one for 25. It found one for 1 of the 2 that had none.", "In 14 random cases with no spin in the narrower cells, VASP's r²SCAN+rVV10 gave the saddles' heights over their two ends within 0.008 eV of this program's on average (1.0% of their mean size), and 0.04 eV at worst."], "outcome": "The top is a saddle that was converged on DFT's forces, with a negative curvature along its mode. DFT relaxations from its two sides gave the structures before and after it. Those could stop at 0.05 eV/Å, so either may be a shelf and no true minimum. The Al–C distance is already 2.65 Å in the minimum before this saddle, as such a bond is stretched in the reactant too.", "top_above_the_reactants_eV": {"covered": {"rev-vdW-DF2": 0.22, "r²SCAN+rVV10": 0.2, "optB88-vdW": 0.26, "RPBE": 0.28, "range": "0.08 eV, 33% of their mean size (0.06 eV without RPBE)"}, "clean": {"r²SCAN+rVV10": 0.14, "optB88-vdW": 0.29, "RPBE": 0.36}}, "top_above_the_free_molecule_eV": {"covered": {"rev-vdW-DF2": -0.77, "r²SCAN+rVV10": -1.1, "optB88-vdW": -0.84, "RPBE": 1.62, "range": "2.72 eV, 251% of their mean size (0.33 eV without RPBE)", "signs": "differ, but only by RPBE's"}, "clean": {"r²SCAN+rVV10": -1.84, "optB88-vdW": -1.43, "RPBE": 0.2}}, "rise_of_the_top_from_the_clean_face_eV": {"r²SCAN+rVV10": 0.74, "optB88-vdW": 0.59, "RPBE": 1.42, "signs": "agree"}, "entrance": "PET-MAD pressed the molecule through the layer onto the slab and lifted it off in several ways, and DFT relaxed only the highest point of the lowest one or two, with the height of its centre held and springs that keep its bonds from stretching far, which can raise it. A point whose layer then moved by over 0.8 Å is passed over, so the easiest way in may be lower. It lay 4.3 Å from the slab, and at -0.36 eV against the free molecule in rev-vdW-DF2. So no clear barrier over the gas was seen, but the potential may hide one further in. The layer moved by up to 0.4 Å in that relaxation, so a point further in may lie higher.", "rates": {"about": "By transition-state theory, at kT/h over the highest in free energy of the top and the two sides, with no tunnelling, diffusion or count of equivalent paths. Where two fragments meet, a constant is per site, and is to be multiplied by both coverages. The adsorbate's atoms vibrate harmonically on a rigid slab, with imaginary modes and those under 50 cm⁻¹ raised to that, which understates the entropy of what is loosely bound. They leave out the layer's own vibrations and the entropy of its arrangements. The products apart have no energy here, so no rise to them is counted.", "°C": [200, 300, 400], "forward": {"rev-vdW-DF2_zero_point_change_to_the_top_eV": -0.03, "rev-vdW-DF2_prefactor_over_the_top_at_300_°C_per_s": "2.1e+12", "log10_rate_constant_per_s": {"rev-vdW-DF2": [10.3, 10.6, 10.9], "r²SCAN+rVV10": [10.5, 10.8, 11.1], "optB88-vdW": [9.8, 10.3, 10.6], "RPBE": [9.7, 10.2, 10.5], "range": [0.8, 0.6, 0.6], "range_without_RPBE": [0.7, 0.5, 0.5]}}, "from_the_gas": {"about": "Of an ideal gas that is trapped at every collision, and then either leaves or takes this step, on 15 sites a nm². It assumes a free way to where the path begins, which may be a ready hole in the layer, so the real chance may be orders of magnitude lower.", "collisions_per_site_and_s_at_10_Pa": [7600.0, 6900.0, 6300.0], "log10_chance_per_collision_if_the_way_in_is_free": {"rev-vdW-DF2": [-0.3, -1.1, -1.9], "r²SCAN+rVV10": [0.0, 0.0, -0.1], "optB88-vdW": [-0.1, -0.6, -1.4], "RPBE": [-25.3, -22.1, -19.8], "range": [25.3, 22.1, 19.7], "range_without_RPBE": [0.3, 1.1, 1.8]}}}, "in_rev-vdW-DF2": {"apart": {"Al(C2H5)3*": "Al to 1 Al and 1 Rh; C to 1 Rh"}, "along_the_path": {"before": {"eV_against_the_top_on_the_structures_mesh": -0.25, "parting_Al1–C2_Å": 2.65, "bonded": "Al to 1 Al and 1 Rh; C to 1 Rh"}, "top": {"eV_against_the_top_on_the_structures_mesh": 0.0, "parting_Al1–C2_Å": 2.78, "bonded": "Al to 1 Al and 2 Rh; C to 1 Rh"}, "after": {"eV_against_the_top_on_the_structures_mesh": -0.1, "parting_Al1–C2_Å": 2.96, "bonded": "Al to 1 Al and 2 Rh; C to 1 Al and 1 Rh; H to 1 Al"}}, "at_the_top": {"bonds_to_the_slab_Å": {"Al1–Rh(s)": [2.56, 2.88], "Al1–Al(s)": [2.91], "C2–Rh(s)": [2.23]}, "own_bonds_Å": {"C2–C5": 1.52, "Al1–C9": 2.0, "C9–C12": 1.53, "Al1–C16": 2.0, "C16–C19": 1.54}, "bader_charge_e": 0.35, "bader_charges_e": {"Al1": 2.04, "C2": -0.24, "C5": 0.03, "C9": -0.64, "C12": 0.04, "C16": -0.67, "C19": 0.04}, "work_function_eV": {"the_layer_alone": 5.28, "with_it": 4.91}, "wavenumbers_cm-1": "104i 63 79 87 89 115 129 134 141 156 164 187 198 223 226 248 284 358 402 500 538 584 592 637 892 901 917 936 945 961 978 989 1023 1163 1167 1181 1200 1216 1221 1351 1357 1367 1368 1390 1401 1421 1430 1432 1445 1451 1457 2849 2859 2862 2878 2923 2927 2928 2931 2951 2969 2987 3003 3018 3038 3088", "to_the_nearest_spectators_Å": ["H6–F(l) 2.14", "H3–P(l) 2.53", "Al1–F(l) 3.35"], "structure_Å": "Al1 0.00 0.00 2.13; C2 2.30 1.54 1.97; H3 3.32 1.08 1.93; H4 1.86 0.82 2.68; C5 2.47 2.86 2.70; H6 1.52 3.27 3.06; H7 2.92 3.63 2.05; H8 3.14 2.74 3.57; C9 1.07 -1.19 3.32; H10 1.97 -1.48 2.76; H11 0.48 -2.11 3.41; C12 1.48 -0.73 4.73; H13 2.01 0.24 4.74; H14 0.61 -0.63 5.39; H15 2.16 -1.47 5.20; C16 -1.36 1.17 3.03; H17 -2.23 0.49 3.14; H18 -1.73 1.98 2.39; C19 -1.00 1.74 4.42; H20 -0.06 2.30 4.42; H21 -0.90 0.94 5.16; H22 -1.79 2.43 4.78; Al(s) -1.35 1.40 -0.04; Rh(s) -0.42 -1.02 -0.18; Rh(s) 1.29 1.43 -0.02; F(l) -0.37 4.12 2.53; P(l) 5.22 -0.57 2.11; F(l) -1.67 -2.72 3.15"}}, "notes": ["In RPBE the reactant lies above the free molecule at this structure, so barriers and rates from that state mean little there."], "doubts": ["Some of these results are doubtful; see the notes after them."], "notes_on_the_results": {"doubts": ["In rev-vdW-DF2 1 of 6 starts of Al(C2H5)3* didn't stay as they were. The lowest of those became Al(C2H5)2* + C2H5*, 0.22 eV below the given state, which may be short-lived.", "On PET-MAD 14 of 56 starts of Al(C2H5)3* broke up, so it may split where it reaches the slab, as most of those starts put it in a ready hole in the layer. Its state is only the lowest that stayed whole."]}, "run_times": ["a search for a fragment's layers with the learned potential PET-MAD (96 atoms): 1,509 s on 16 vCPUs (AMD EPYC).", "anneals by molecular dynamics, and relaxations with a learned potential, and not DFT (76 atoms): 101 s on one shared H100.", "relaxations with a learned potential, and not DFT (76 atoms): 2 s on one shared H100.", "rev-vdW-DF2 relaxation of a slab in our DFT code, 5 runs (76 atoms): 58 to 102 s each on 16 vCPUs (AMD EPYC, Intel Xeon).", "rev-vdW-DF2 single point on a slab in our DFT code, with a search for lower electronic states, 4 runs (76 to 98 atoms): 16 to 454 s each on 16 vCPUs (AMD EPYC, Intel Xeon).", "a search for a fragment's poses with the learned potential PET-MAD (86 atoms): 1,067 s on 16 vCPUs (AMD EPYC).", "a search for a step's saddles with the learned potential PET-MAD, 2 runs (86 to 98 atoms): 948 to 1,797 s each on 16 vCPUs (AMD EPYC, Intel Xeon).", "a search for a fragment's poses among spectators with the learned potential PET-MAD (98 atoms): 1,759 s on 16 vCPUs (Intel Xeon).", "rev-vdW-DF2 search for a saddle and its ends in our DFT code, with the learned potential PET-MAD choosing the steps, 4 runs (98 atoms): 225 to 4,496 s each on 16 vCPUs (AMD EPYC, Intel Xeon).", "r²SCAN+rVV10 single point on a slab in our DFT code, with a search for lower electronic states, 2 runs (76 to 98 atoms): 110 to 276 s each on 16 vCPUs (AMD EPYC, Intel Xeon).", "optB88-vdW single point on a slab in our DFT code, with a search for lower electronic states, 2 runs (76 to 98 atoms): 33 to 113 s each on 16 vCPUs (AMD EPYC, Intel Xeon).", "RPBE single point on a slab in our DFT code, with a search for lower electronic states, 2 runs (76 to 98 atoms): 22 to 55 s each on 16 vCPUs (AMD EPYC, Intel Xeon).", "rev-vdW-DF2 force constants of an adsorbate by finite differences in our DFT code, 4 runs (98 atoms): 398 to 710 s each on 16 vCPUs (AMD EPYC, Intel Xeon)."]}